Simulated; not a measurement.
{"material": "amorphous Ta₀.₆Dy₀.₄O₂.₁ on GaN", "family": "amorphous insulators on GaN and silicon carbide", "design": {"channel": "GaN", "host": "Ta", "guest": "Dy", "share": 0.4, "nitrogen": 0}, "what": "one cell of amorphous Ta₀.₆Dy₀.₄O₂.₁", "formula": "Dy12Ta18O63", "method": "Quenched from the melt with the learned potential PET-MAD, which also gave the vibrations, and relaxed with its cell in r²SCAN (our DFT code). The gap with vibrations is from one snapshot, so its difference from the gap at rest is noisy. A gap is at Γ. It passes over one filled level for every 20 anions, and up to as many empty ones that are spread over fewer than ten atoms. The optical permittivity is from r²SCAN in VASP.", "check_against_measurements": {"summary": "Barriers for holes were compared with 18 photoemission values from three groups, mostly of simple oxides on GaN. A change of insulator within one group's values was 0.63 eV off, against 1.03 eV for predicting no change, but among the metal oxides alone it was hardly better than predicting no change. Barriers for electrons failed the same check (1.6 eV off, no better than no change), and oxynitrides, the interface's own dipole and the other properties are unchecked.", "properties": {"barrier for holes": {"bar": "missed, with an error in a change of 0.63 eV, where 0.5 was allowed and predicting no change gives 1.03", "least_change_taken_as_resolved": "0.65 eV"}}, "failed": {"barrier for electrons": "an error in a change of 1.63 eV, against a bar of 0.50 and 1.60 for predicting no change"}}, "known_limit": "Against 12 measured cases on GaN and SiC, ten of this method's conduction edges were within about 0.8 eV, as often high as low. MgO's was about 3 eV too low, and that of an oxide of Al and Ti 1.5 eV too high. So a change in the barrier for electrons between insulators was no better than predicting none. Where our DFT code holds a lanthanide's 4f shell in the core, it uses pslibrary's PAW files with an added f projector. That projector was set by agreement with VASP, so a repeat in VASP isn't wholly independent.", "caveats": ["The learned potential treated Dy as Y. DFT has Dy with its 4f shell in the core, so the edges leave out any 4f levels.", "By our own rule, a cell is partly crystallised if its cations' strongest Bragg peak is over half a perfect crystal's. Glassy ones have 0.15 to 0.4 of it, and some lie between.", "The hybrid's gaps of these glasses can miss those of real films by about 2 eV either way. Silica's is 9.9 eV against a measured 8.9 (Afanas'ev and Stesmans, 2000), and MgO's barriers on GaN are 2.3 eV for holes and 0.1 for electrons, against a measured 1.2 and 2.8 (Supardan and colleagues, 2019)."], "quench_ps": 13.8, "partly_crystallised": false, "density_g_cm3": 7.926, "optical_permittivity_zz": 3.939, "gap_ev": {"r2scan": 4.465, "hse06": 5.357, "dielectric_dependent_pbe0": 6.162, "dielectric_dependent_pbe0_with_vibrations": 5.79}, "cations": {"Dy": {"anions_around": 6.833, "median_bond_angstrom": 2.306}, "Ta": {"anions_around": 5.722, "median_bond_angstrom": 1.969}}, "largest_force_left_ev_angstrom": 0.035, "structure_from_learned_potential": {"lattice_angstrom": [[10.92, 0.0, 0.0], [0.0, 10.92, 0.0], [0.0, 0.0, 10.92]], "sites_fractional": [["Ta", 0.4595, 0.6495, 0.8513], ["Dy", 0.3694, 0.0184, 0.2493], ["O", 0.2938, 0.0614, 0.0268], ["Dy", 0.7866, 0.1564, 0.2383], ["O", 0.2785, 0.5335, 0.4527], ["O", 0.5348, 0.4338, 0.1293], ["O", 0.6214, 0.8997, 0.5981], ["Ta", 0.5501, 0.8836, 0.9636], ["O", 0.963, 0.739, 0.8983], ["O", 0.0932, 0.1977, 0.1253], ["O", 0.9644, 0.1433, 0.3405], ["O", 0.0783, 0.9007, 0.0517], ["Dy", 0.5636, 0.6205, 0.2128], ["O", 0.2506, 0.7837, 0.517], ["O", 0.3704, 0.5938, 0.2365], ["O", 0.4071, 0.681, 0.6778], ["O", 0.9309, 0.7089, 0.1657], ["O", 0.2611, 0.8307, 0.2592], ["O", 0.7884, 0.9371, 0.3925], ["O", 0.5127, 0.9582, 0.1099], ["Dy", 0.2812, 0.1775, 0.5762], ["O", 0.0971, 0.0946, 0.6156], ["Ta", 0.1051, 0.488, 0.4125], ["O", 0.3602, 0.514, 0.8846], ["Ta", 0.1791, 0.1772, 0.9798], ["O", 0.8162, 0.9762, 0.1396], ["Ta", 0.4117, 0.3512, 0.7975], ["O", 0.429, 0.2606, 0.4642], ["O", 0.3099, 0.3007, 0.9738], ["O", 0.6884, 0.7695, 0.2697], ["Dy", 0.7553, 0.36, 0.7396], ["Ta", 0.8781, 0.6382, 0.5554], ["Ta", 0.6259, 0.8598, 0.4354], ["Ta", 0.6797, 0.3784, 0.0555], ["O", 0.5197, 0.97, 0.3714], ["O", 0.4919, 0.4133, 0.6613], ["Ta", 0.9633, 0.1378, 0.7321], ["O", 0.9096, 0.9597, 0.7958], ["O", 0.5483, 0.4662, 0.3924], ["Ta", 0.8932, 0.5146, 0.2108], ["Ta", 0.1125, 0.7763, 0.1715], ["Ta", 0.1078, 0.2344, 0.3034], ["O", 0.6746, 0.2179, 0.381], ["O", 0.6093, 0.6025, 0.7929], ["O", 0.7043, 0.8245, 0.9315], ["Dy", 0.7941, 0.6422, 0.902], ["O", 0.5104, 0.6977, 0.0147], ["O", 0.9518, 0.7857, 0.5647], ["O", 0.1696, 0.8478, 0.7682], ["O", 0.803, 0.3576, 0.1871], ["O", 0.8164, 0.1799, 0.8196], ["Ta", 0.5968, 0.3062, 0.4983], ["Ta", 0.3105, 0.8367, 0.6688], ["O", 0.916, 0.5837, 0.3831], ["O", 0.0081, 0.8786, 0.3027], ["O", 0.4855, 0.7244, 0.4126], ["O", 0.2035, 0.3847, 0.2398], ["O", 0.7189, 0.6937, 0.5104], ["O", 0.9999, 0.4923, 0.0889], ["Dy", 0.9878, 0.9793, 0.4811], ["O", 0.7424, 0.5629, 0.1212], ["Ta", 0.8436, 0.8501, 0.2406], ["Ta", 0.0383, 0.8834, 0.8784], ["O", 0.1334, 0.6406, 0.312], ["O", 0.9554, 0.315, 0.6866], ["O", 0.4203, 0.8293, 0.8442], ["O", 0.114, 0.5525, 0.8366], ["O", 0.1496, 0.3203, 0.4624], ["O", 0.7733, 0.4395, 0.9226], ["O", 0.248, 0.3715, 0.6909], ["O", 0.187, 0.6743, 0.0642], ["O", 0.0461, 0.5246, 0.5741], ["Ta", 0.3085, 0.6859, 0.3689], ["Dy", 0.4771, 0.165, 0.011], ["Dy", 0.3996, 0.3717, 0.287], ["O", 0.0963, 0.3196, 0.8839], ["O", 0.5557, 0.3309, 0.8995], ["O", 0.85, 0.5752, 0.7146], ["O", 0.3776, 0.1906, 0.7664], ["O", 0.5642, 0.031, 0.8772], ["O", 0.9895, 0.3897, 0.3142], ["O", 0.4253, 0.1967, 0.1996], ["Dy", 0.5573, 0.5817, 0.5621], ["Dy", 0.6968, 0.0386, 0.7234], ["O", 0.6372, 0.2133, 0.6409], ["Dy", 0.1862, 0.48, 0.0183], ["O", 0.8632, 0.0767, 0.604], ["Ta", 0.0931, 0.4246, 0.736], ["O", 0.6695, 0.208, 0.0758], ["O", 0.7104, 0.4346, 0.5587], ["O", 0.3567, 0.9862, 0.6192], ["O", 0.0869, 0.0799, 0.8653], ["O", 0.2173, 0.1127, 0.3605]]}, "structure_after_r2scan": {"lattice_angstrom": [[11.106, 0.013, -0.355], [0.013, 11.231, 0.335], [-0.355, 0.335, 10.461]], "sites_fractional": [["Ta", 0.4773, 0.6525, 0.8609], ["Dy", 0.354, 0.0197, 0.2421], ["O", 0.2767, 0.0836, 0.0356], ["Dy", 0.7644, 0.1422, 0.2654], ["O", 0.2985, 0.5469, 0.4626], ["O", 0.5287, 0.4297, 0.1488], ["O", 0.6352, 0.8965, 0.5994], ["Ta", 0.5694, 0.8756, 0.9849], ["O", 0.9335, 0.7386, 0.8484], ["O", 0.0795, 0.2198, 0.119], ["O", 0.9608, 0.1359, 0.3354], ["O", 0.0599, 0.9057, 0.0382], ["Dy", 0.5612, 0.6047, 0.2332], ["O", 0.2707, 0.7996, 0.5048], ["O", 0.3638, 0.6193, 0.2197], ["O", 0.4243, 0.6878, 0.6792], ["O", 0.9152, 0.7157, 0.1408], ["O", 0.2419, 0.8356, 0.2489], ["O", 0.7768, 0.9344, 0.3743], ["O", 0.4894, 0.9537, 0.1008], ["Dy", 0.2741, 0.1745, 0.6047], ["O", 0.0959, 0.0795, 0.5738], ["Ta", 0.1505, 0.4747, 0.4077], ["O", 0.3691, 0.5281, 0.8933], ["Ta", 0.1742, 0.2072, 0.9736], ["O", 0.7868, 0.9982, 0.1299], ["Ta", 0.3903, 0.372, 0.8056], ["O", 0.4251, 0.2559, 0.4853], ["O", 0.2902, 0.3276, 0.9836], ["O", 0.6739, 0.7692, 0.2647], ["Dy", 0.7951, 0.3418, 0.7529], ["Ta", 0.8763, 0.6188, 0.5464], ["Ta", 0.6285, 0.8547, 0.432], ["Ta", 0.6596, 0.3717, 0.0616], ["O", 0.5142, 0.9594, 0.3649], ["O", 0.4781, 0.4212, 0.6692], ["Ta", 0.9828, 0.128, 0.7023], ["O", 0.0039, 0.9609, 0.785], ["O", 0.5349, 0.4622, 0.4028], ["Ta", 0.8804, 0.4903, 0.2189], ["Ta", 0.0836, 0.7813, 0.1728], ["Ta", 0.0931, 0.2308, 0.3008], ["O", 0.6608, 0.2288, 0.404], ["O", 0.6283, 0.6124, 0.8162], ["O", 0.7276, 0.8065, 0.017], ["Dy", 0.8112, 0.6235, 0.9435], ["O", 0.5169, 0.7008, 0.031], ["O", 0.9559, 0.7582, 0.5481], ["O", 0.2044, 0.8235, 0.7719], ["O", 0.798, 0.3411, 0.203], ["O", 0.8503, 0.15, 0.8107], ["Ta", 0.5867, 0.3135, 0.5193], ["Ta", 0.3316, 0.8422, 0.6665], ["O", 0.8628, 0.5762, 0.3702], ["O", 0.9809, 0.8744, 0.2814], ["O", 0.4889, 0.7185, 0.4108], ["O", 0.2099, 0.4046, 0.2401], ["O", 0.719, 0.6878, 0.5277], ["O", 0.9707, 0.5112, 0.0758], ["Dy", 0.9736, 0.9526, 0.4742], ["O", 0.7271, 0.5463, 0.1268], ["Ta", 0.8126, 0.8488, 0.1985], ["Ta", 0.0659, 0.8281, 0.878], ["O", 0.132, 0.6368, 0.3013], ["O", 0.9724, 0.3005, 0.6662], ["O", 0.4541, 0.832, 0.8416], ["O", 0.1307, 0.577, 0.8182], ["O", 0.1711, 0.311, 0.4633], ["O", 0.7626, 0.424, 0.9301], ["O", 0.2314, 0.3836, 0.7049], ["O", 0.1416, 0.7016, 0.0302], ["O", 0.0507, 0.5198, 0.5407], ["Ta", 0.3129, 0.6969, 0.3573], ["Dy", 0.4797, 0.1483, 0.9935], ["Dy", 0.4004, 0.3408, 0.2802], ["O", 0.0663, 0.3652, 0.8985], ["O", 0.5339, 0.3392, 0.9235], ["O", 0.8989, 0.5278, 0.7145], ["O", 0.3814, 0.2053, 0.7952], ["O", 0.5983, 0.0163, 0.8867], ["O", 0.0014, 0.3925, 0.3184], ["O", 0.4389, 0.1836, 0.1924], ["Dy", 0.5578, 0.5806, 0.5741], ["Dy", 0.7039, 0.045, 0.7135], ["O", 0.6411, 0.2231, 0.6742], ["Dy", 0.1658, 0.5034, 0.0238], ["O", 0.8597, 0.0581, 0.5866], ["Ta", 0.0743, 0.4502, 0.7343], ["O", 0.6583, 0.2048, 0.0871], ["O", 0.7033, 0.4371, 0.584], ["O", 0.3645, 0.9984, 0.6313], ["O", 0.1357, 0.1551, 0.809], ["O", 0.2236, 0.1287, 0.3383]]}, "run_times": ["r²SCAN and HSE06 on the channel's crystal in our DFT code (4 atoms): 11 s on 16 vCPUs (Intel Xeon).", "melt, quench and vibrations of the glass with PET-MAD, 6 runs (93 atoms): 1,343 to 2,155 s each on 4 vCPUs (AMD EPYC).", "r²SCAN relaxation of the glass in our DFT code, 6 runs (93 atoms): 147 to 464 s each on 16 vCPUs (AMD EPYC, Intel Xeon).", "levels of the glass in our DFT code, once with HSE06 and twice with dielectric-dependent PBE0, 6 runs (93 atoms): 203 to 456 s each on 16 vCPUs (AMD EPYC, Intel Xeon).", "melt and quench of the insulator on the channel with PET-MAD, 10 runs (276 atoms): 1,276 to 2,530 s each on 16 vCPUs (AMD EPYC).", "r²SCAN relaxation of the stack in our DFT code, 10 runs (366 atoms): 331 to 1,063 s each on 16 vCPUs (AMD EPYC, Intel Xeon)."]}